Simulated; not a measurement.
{"formula": "Cs3RbK2H6", "space_group": "C2/m", "property": "refractive index and optical absorption", "method": {"name": "r²SCAN+rVV10 by independent particles, moved to HSE06's gap, without excitons, local fields, phonons or spin–orbit coupling", "program": "dft", "known_error": "In our tests on 54 crystals with direct gaps over 1.2 eV, it missed the refractive index measured below the gap by 3% on average, while Abbe numbers were about a quarter too high, and absorption near the edge was often only half the measured."}, "notes": ["The onsets share the error of HSE06's gap. In our tests on 150 semiconductors to which it gave 1 to 4 eV, HSE06 missed the measured gap by 0.3 eV on average, and was up to about 1 eV too narrow in ionic ones.", "Coordinates of k are in the reciprocal axes of the conventional cell.", "The remaining notes are on the crystal's structure and ground state.", "The gap in r²SCAN+rVV10 is typically 20 to 30% too narrow, by our tests."], "values": {"refractive_index_at_long_wavelengths": 1.67, "electronic_permittivity": 2.78, "refractive_index_at_589_nm": 1.72, "birefringence_at_long_wavelengths": 0.004, "birefringence_at_589_nm": 0.004, "abbe_number": 16, "onset_of_direct_absorption_at_1_per_μm_eV": 3.51, "onset_above_band_gap_eV": 0.07, "onset_of_direct_absorption_at_10_per_μm_eV": 4.0, "direct_absorption_at_589_nm_per_μm": 0, "efficiency_of_an_ideal_solar_cell_0.5_μm_thick_by_direct_absorption_percent": 1.2}, "structure": {"cell": {"a": 18.596, "b": 4.215, "c": 8.563, "beta": 104.41}, "sites": [["Cs", "2a", 0, 0, 0], ["Cs", "4i", 0.334, 0, 0.6684], ["Rb", "2c", 0, 0, 0.5], ["K", "4i", 0.332, 0, 0.164], ["H", "4i", 0.1645, 0, 0.6015], ["H", "4i", 0.1732, 0, 0.068], ["H", "4i", 0.4922, 0, 0.2561]], "relaxed_in": "r²SCAN+rVV10", "starting_structure": "a calculated one from the Alexandria database"}, "ground_state": {"method": "r²SCAN+rVV10", "program": "dft", "energy_above_hull_meV_per_atom": 16, "magnetic_order": "none"}, "notes_on_the_results": {"notes": ["Every transition is moved up by 0.67 eV, which makes the least direct gap 3.51 eV, as in HSE06. The band gap in HSE06 is 3.45 eV, and without phonons nothing is absorbed between the two.", "The transition across r²SCAN+rVV10's least direct gap, at the zone-boundary point k = (0.5, 0.5, 0), is allowed: its Kane energy 2|p|²/m is 1.18 eV, as a mean over polarisations.", "The polarisations' onsets lie close together: their spread, from where one reaches 1 per μm to where all do, is 0.02 eV.", "Up to 11 eV, the mean ε₂, smoothed by 0.1 eV, has peaks of 2.4 at 5.5 eV, 2.9 at 6.6 eV, 3.2 at 7.8 eV and 1.0 at 10.0 eV."]}, "run_times": {"this_property": ["HSE06 single point with band energies (12 atoms, 36 k-points, bands at 4 k-points): 9 s on 16 vCPUs (AMD EPYC).", "r²SCAN+rVV10 single point with independent-particle optics (12 atoms, 60 k-points, 30-point k-mesh for the optics, 89 bands, k·p interpolation between the k-points): 58 s on 4 vCPUs (Intel Xeon).", "r²SCAN+rVV10 single point with independent-particle optics (12 atoms, 60 k-points, 1 k-point for the optics, 26 empty bands): 39 s on 4 vCPUs (Intel Xeon).", "Together these used 8.9 vCPU-minutes."]}}